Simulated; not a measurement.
{"series": "Adatoms on Co(0001) with Pd in a quarter of its top layer", "what_changes": "the adatom", "about": "These values are gathered from the members' own records, and the series may have further members that aren't given here. A pair of members is compared in the methods that have both. The methods disagree on it if two put it in opposite orders, each by more than any stated margin, and it's otherwise too close to tell if one is within that margin. Signs are counted likewise. A percentage is null where the mean size is within the margin. Agreement between methods doesn't show that they're right.", "quantities": [{"quantity": "barrier for hopping, in the easiest direction, in eV", "methods_and_checks": ["Plane-wave PAW in the DFT code. Sites and paths were searched on a learned potential that was corrected to each member's first method, and were converged in every semilocal one, while any hybrid's values are single points. A barrier for hopping is the highest saddle on the lowest route that was found from the adatom's lowest site to a copy of it, less that site's energy. On flat faces, mostly of metals, r²SCAN+rVV10's barriers have a median error of 26% against 87 measurements, which misses our mark of 20%. No strained, capped, alloyed or partly covered metal was among them."], "members": [{"member": "Co", "note": "Its own record lists a doubt.", "RPBE": 0.699, "r²SCAN+rVV10": 0.589}, {"member": "Cu", "RPBE": 0.277, "r²SCAN+rVV10": 0.355}, {"member": "Mo", "note": "Its own record lists a doubt.", "RPBE": 0.889, "r²SCAN+rVV10": 0.558}, {"member": "Ru", "RPBE": 0.871, "r²SCAN+rVV10": 0.771}], "agreement": {"margin": 0.02, "r²SCAN+rVV10 against RPBE": {"on_each_member's_sign": {"agree": 4, "disagree": 0}, "on_each_pair's_order": {"agree": 4, "disagree": 1, "too_close_to_tell": 1}, "mean_difference": -0.116, "mean_absolute_difference_as_percent_of_the_mean_size": 22.6, "mean_absolute_difference_in_changes_between_members_as_percent_of_their_mean_size": 61.6}}}, {"quantity": "adsorption energy, in eV", "methods_and_checks": ["Plane-wave PAW in the DFT code. Sites and paths were searched on a learned potential that was corrected to each member's first method, and were converged in every semilocal one, while any hybrid's values are single points. An adsorption energy is from the clean slab and the free atom, and is negative where the atom binds. Against 26 measured adsorption energies of metal atoms, nearly all on metals, r²SCAN+rVV10's median error is 26% (0.53 eV; always guessing the measured median gives 15%), and it binds too strongly in 21. That misses our mark of 10%."], "members": [{"member": "Co", "note": "Its own record lists a doubt.", "RPBE": -3.465, "r²SCAN+rVV10": -4.077}, {"member": "Cu", "RPBE": -2.581, "r²SCAN+rVV10": -3.488}, {"member": "Mo", "note": "Its own record lists a doubt.", "RPBE": -3.56, "r²SCAN+rVV10": -3.617}, {"member": "Ru", "RPBE": -4.327, "r²SCAN+rVV10": -5.098}], "agreement": {"margin": 0.02, "r²SCAN+rVV10 against RPBE": {"on_each_member's_sign": {"agree": 4, "disagree": 0}, "on_each_pair's_order": {"agree": 5, "disagree": 1}, "mean_difference": -0.587, "mean_absolute_difference_as_percent_of_the_mean_size": 16.8, "mean_absolute_difference_in_changes_between_members_as_percent_of_their_mean_size": 50.8}}}, {"quantity": "barrier for exchange with a surface atom, in eV", "methods_and_checks": ["Plane-wave PAW in the DFT code. Sites and paths were searched on a learned potential that was corrected to each member's first method, and were converged in every semilocal one, while any hybrid's values are single points. In an exchange the adatom takes a surface atom's place, and that atom becomes the adatom. On flat faces, mostly of metals, r²SCAN+rVV10's barriers have a median error of 26% against 87 measurements, which misses our mark of 20%. No strained, capped, alloyed or partly covered metal was among them."], "members": [{"member": "Mo", "note": "Its own record lists a doubt.", "RPBE": 1.388, "r²SCAN+rVV10": 1.246}, {"member": "Ru", "RPBE": 1.422, "r²SCAN+rVV10": 1.473}], "agreement": {"margin": 0.02, "r²SCAN+rVV10 against RPBE": {"on_each_member's_sign": {"agree": 2, "disagree": 0}, "on_each_pair's_order": {"agree": 1, "disagree": 0}, "mean_difference": -0.0455, "mean_absolute_difference_as_percent_of_the_mean_size": 6.9, "mean_absolute_difference_in_changes_between_members_as_percent_of_their_mean_size": 567.6}}}]}